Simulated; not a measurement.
{"formula": "CeO2", "space_group": "Fm-3m", "property": "the electronic and static permittivities, Born charges and optical vibrations at Γ", "method": {"name": "the dielectric response, starting from the crystal as relaxed in PBE", "program": "our DFT code", "run_in": "PBE", "as_run": ["Our DFT code calculated the response to a field and the vibrations at Γ by perturbation theory in PBE, for the relaxed crystal."], "by_quantity": ["birefringence: PBE, of the electrons alone, at long wavelengths; in size", "refractive index: PBE, of the electrons alone, at long wavelengths"], "in_general": "Perturbation theory gives the electronic permittivity and, except in most magnets, the Born charges. Where it can't take the ground state's functional, another stands in. Harmonic vibrations give the ions' part. Against measurements, r²SCAN's electronic permittivity was typically 5% off (HSE06's 2%), at worst 31% high or 66% low, and the top frequency 3%. Across 120 crystals, r²SCAN's static permittivity was typically 4% off below 20, and 21% above. Our DFT code gives the electrons' response and force constants. A repeat uses VASP. Our own scripts take slopes where runs give only forces or Berry phases, impose symmetry and sum rules, find the modes, and apply Gonze and Lee's formulas."}, "notes": ["Our DFT code calculated the response to a field and the vibrations at Γ by perturbation theory in PBE, for the relaxed crystal."], "values": {"electronic_permittivity": 7.86, "static_permittivity": 31.7, "refractive_index": 2.804, "birefringence": 0, "lowest_optical_vibration_at_Γ_in_cm⁻¹": 254, "highest_vibration_at_Γ_without_the_longitudinal_shift_in_cm⁻¹": 417, "highest_vibration_at_Γ_with_the_longitudinal_shift_in_cm⁻¹": 509}, "structure": {"cell": {"a": 5.464}, "sites": [["Ce", "4a", 0, 0, 0], ["O", "8c", 0.25, 0.25, 0.25]], "relaxed_in": "PBE", "starting_structure": "a measured one from the Crystallography Open Database"}, "notes_on_the_results": {"notes": ["Electronic permittivity ε∞, with the ions held: 7.86. Well below the gap and above the vibrations, the mean gives a refractive index of 2.804.", "Born charges in e, as means over directions: Ce +5.76, O −2.88.", "Static permittivity, with the ions free and the cell held: 31.7. The ions' part comes from the vibration at 254 cm⁻¹, whose kinetic energy is 81% O and 19% Ce.", "Optical vibrations at Γ, without the longitudinal shift, in cm⁻¹: 254* (×3), 417 (×3). Those marked * are infrared-active. The lowest one's kinetic energy is 81% O and 19% Ce, and the highest one's 100% O. With the field that a long polar wave brings, the highest frequency in any direction is 509 cm⁻¹, and that vibration's kinetic energy is 81% O and 19% Ce."]}, "run_times": {"this_calculation": ["Our DFT code, PBE DFPT Γ-point phonons, permittivity and Born charges with their ground state (3 atoms, 7×7×7 k-mesh, 8×8×8 k-mesh for the field's response in a reduced basis): 16 s on 4 vCPUs (Intel Xeon)."]}}